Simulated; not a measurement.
{"title": "Ligand's removal by adsorbed hydrogen, on bare Al(111): first HF dissociates at a bond to H; and in this step the two parts join again and leave", "sort": "ligand's removal by adsorbed hydrogen", "process": "Steps of this sort occur in the reducing step of a metal's deposition. These molecules and this surface are one of many combinations that were calculated for comparison, and need not be a working process.", "equation": "F* + H* → HF", "notation": "A star marks what is bound to the surface.", "surface": "bare Al(111), carrying the product of HF → F* + H*", "molecules": ["HF, hydrogen fluoride"], "series": [{"series": "on several surfaces: first HF dissociates at a bond to H; and in this step the two parts join again and leave", "what_changes": "the surface", "here": "bare Al(111)"}, {"series": "on bare Al(111): first HL dissociates at a bond to H; and in this step the two parts join again and leave", "what_changes": "the ligand L", "here": "F"}], "method": {"slab": "The slab was cut from the bulk crystal, with 4 atomic layers. The lowest 2 are held at the bulk's places. The cell has r²SCAN+rVV10's own lattice constants. For this record DFT relaxed all but the 32 held atoms of the slab's 66 (Al₆₄HF), in a periodic cell of 11.28 by 11.28 Å at 120° (1.10 nm²) that is 22.5 Å high.", "dft": "Plane-wave PAW DFT in our DFT code, with a cutoff of 570 eV (around which the plane waves fade out), a 3×3 mesh of k-points centred on Γ, Gaussian smearing of 0.2 eV and a dipole correction. Each gas is one molecule in a box, at the same cutoff. Structures were converged on r²SCAN+rVV10's own forces, to 0.03 eV/Å unless a doubt says otherwise, by our optimiser, in which a learned potential only chooses the next point. Each energy is then a single point with a search for lower electronic states, magnetic ones included. The values in rev-vdW-DF2 and RPBE are such single points on r²SCAN+rVV10's structures, and not those methods' own minima or saddles. RPBE has no dispersion term, so can put a state that dispersion binds, as it does a large adsorbed molecule, far too high.", "search": "Paths were searched with the potential PET-MAD (PET-MAD-S 1.6, learned from r²SCAN without spin), with D3(BJ) added. From 1 choice of reacting atoms it relaxed 189 poses with the bonds half made, tried to climb from 1 of them to saddles, and drove the bonds from 20 other starts, and found 21 paths, repeats included. A second learned potential made 115 further searches for saddles. 5 of the lowest paths were then tried in DFT. The record gives one that runs downhill from the gas if there is one, and otherwise the lowest, preferring those without side reactions. Each saddle has a negative curvature in DFT, and was followed down on both sides. A lower path, or another reaction altogether, may exist.", "zero_point_terms": "They are harmonic, from the vibrations of 5 atoms at and around the reacting bonds, with all the others held. Each is for r²SCAN+rVV10's own states, and needn't suit a method whose value is between others.", "warnings": "The optimiser's points go through the program's interface for dynamics, which can warn of a trajectory's energy whenever the search jumps to an unrelated structure. A real change of electronic state at a given structure shows against its single point, and is then listed as a doubt."}, "known_errors": ["Too few measurements were found to check this sort of step. Against the barrier to H₂'s desorption from Cu(111), derived from experiments, r²SCAN+rVV10 was 0.10 eV too high (11% of its size). On the same structures the error was 0.01 eV (1%) in rev-vdW-DF2, 0.01 eV (1%) in RPBE.", "In 97 random steps of this kind, searched with one potential, a second search with twice the tries found a path more than 0.1 eV lower, or one with no barrier, in 16, where barriers averaged 0.9 eV. Three slower ones hadn't ended, and neither search can find a mechanism that wasn't among its routes.", "On our structures, mostly of non-metals, VASP's single points repeated 133 of r²SCAN+rVV10's barriers to 0.008 eV on average (1% of their mean size), and 159 reaction energies to 0.012 eV (1%). A finer k-mesh moved such values by under 0.01 eV on average (under 1%), and by 0.17 eV at most.", "Energies are electronic ones, extrapolated to no smearing, with no zero-point, thermal or entropy terms and no spin–orbit coupling. They hold for this slab and coverage, and the slab's size wasn't varied for this case."], "reacting_bonds": {"site_and_mechanism": "from neighbouring sites", "bonds_to_form": ["H66–F65"], "bonds_free_to_break_or_stay": ["H66–Al51", "H66–Al56", "F65–Al52"]}, "outcome": "One saddle was found on the path.", "values": [{"quantity": "barrier", "definition": "The energy of the saddle less that of the surface before the step.", "eV": {"r²SCAN+rVV10": 1.34, "rev-vdW-DF2": 1.3, "RPBE": 1.23}, "agreement": "The slab's 2 methods with dispersion span 0.04 eV, or 3% of r²SCAN+rVV10's value.", "zero_point_term_to_add_eV": {"r²SCAN+rVV10": -0.07}}, {"quantity": "reverse barrier", "definition": "The energy of the saddle less that of the path's end.", "eV": {"r²SCAN+rVV10": 0.23, "rev-vdW-DF2": 0.24, "RPBE": 0.44}, "agreement": "The slab's 2 methods with dispersion span 0.01 eV, or 4% of r²SCAN+rVV10's value.", "zero_point_term_to_add_eV": {"r²SCAN+rVV10": -0.13}}, {"quantity": "reaction energy", "definition": "The energy of the products apart less that of the surface before the step. It's negative where the step releases energy. The surface after was relaxed from this path's end, and may not be in its lowest form.", "eV": {"r²SCAN+rVV10": 1.27, "rev-vdW-DF2": 1.21, "RPBE": 0.83}, "agreement": "The slab's 2 methods with dispersion agree on the sign, and span 0.06 eV, or 5% of r²SCAN+rVV10's value. RPBE, without dispersion, has the same sign as r²SCAN+rVV10.", "zero_point_term_to_add_eV": {"r²SCAN+rVV10": 0.05}}, {"quantity": "reaction energy before anything leaves", "definition": "The energy of the path's end less that of the surface before the step.", "eV": {"r²SCAN+rVV10": 1.11, "rev-vdW-DF2": 1.06, "RPBE": 0.79}, "agreement": "The slab's 2 methods with dispersion agree on the sign, and span 0.05 eV, or 5% of r²SCAN+rVV10's value. RPBE, without dispersion, has the same sign as r²SCAN+rVV10.", "zero_point_term_to_add_eV": {"r²SCAN+rVV10": 0.06}}, {"quantity": "desorption energy of what leaves", "definition": "The energy of the products apart less that of the path's end. It includes the surface's relaxation afterwards, and no barrier to it was searched for.", "eV": {"r²SCAN+rVV10": 0.17, "rev-vdW-DF2": 0.15, "RPBE": 0.04}, "agreement": "The slab's 2 methods with dispersion agree on the sign, and span 0.02 eV, or 12% of r²SCAN+rVV10's value. RPBE, without dispersion, has the same sign as r²SCAN+rVV10.", "zero_point_term_to_add_eV": {"r²SCAN+rVV10": -0.02}}], "rate_constants": {"about": "log₁₀ of rates in s⁻¹ over one saddle at one site, by harmonic transition-state theory. Each takes its method's energies, and r²SCAN+rVV10's quantum vibrations of the atoms that the zero-point terms cover, with those under 50 cm⁻¹ raised to that. The spread is that of the methods with dispersion. It isn't the whole error, since tunnelling, other paths, anharmonic motion and the other atoms' entropy are left out. None is given where a barrier is too low for the theory, or from a molecule that the method binds by under 3kT. They haven't been checked against measurements, and aren't rates of growth or etching.", "tables": [{"of": "From the surface before the step over the saddle.", "rates": [{"celsius": 100, "log10_per_second": {"r²SCAN+rVV10": -4.6, "rev-vdW-DF2": -4.1, "RPBE": -3.2}, "spread_in_decades": 0.5}, {"celsius": 200, "log10_per_second": {"r²SCAN+rVV10": -0.9, "rev-vdW-DF2": -0.5, "RPBE": 0.2}, "spread_in_decades": 0.4}, {"celsius": 300, "log10_per_second": {"r²SCAN+rVV10": 1.5, "rev-vdW-DF2": 1.9, "RPBE": 2.5}, "spread_in_decades": 0.4}, {"celsius": 400, "log10_per_second": {"r²SCAN+rVV10": 3.2, "rev-vdW-DF2": 3.6, "RPBE": 4.0}, "spread_in_decades": 0.4}]}, {"of": "Backwards from the path's end over the saddle. The molecule can desorb instead, so this doesn't rank gases by how readily they react.", "rates": [{"celsius": 100, "log10_per_second": {"r²SCAN+rVV10": 10.0, "rev-vdW-DF2": 10.0, "RPBE": null}, "spread_in_decades": 0.0}, {"celsius": 200, "log10_per_second": {"r²SCAN+rVV10": 10.3, "rev-vdW-DF2": 10.2, "RPBE": null}, "spread_in_decades": 0.1}, {"celsius": 300, "log10_per_second": {"r²SCAN+rVV10": 10.4, "rev-vdW-DF2": null, "RPBE": null}}]}]}, "notes": ["A separate search over sites and conformers found no product of this equation alone that lies more than 0.05 eV below this path's."], "states": {"about": "All of these are r²SCAN+rVV10's, unless a key names another method. An atom's number is its place in the cell, and a bonded neighbour is any atom within about 1.3 times the sum of the covalent radii, which at a saddle can be a mere contact. Energies count from the surface before the step, with any arriving gas far away. An imaginary wavenumber is from DFT's curvature along a direction that the optimiser's model gave, so its size is a lower limit. Stiff vibrations are the harmonic ones above 1300 cm⁻¹, of the atoms around the reacting bonds alone. Bader's charges are left out where their basins were doubtful, and on a slab with covalent bonds between like atoms, where their signs can mislead. Löwdin's are on another scale, and are too positive by the electrons that their orbitals miss, as their mean shows. Where a molecule has no bound empty level, its LUMO is a state of its box. The dipole is the whole cell's, and is positive where its positive end is on top.", "in_order": [{"state": "the surface before the step", "is": "a minimum", "energy_eV": 0.0, "lengths_Å": {"H66–F65": 2.42, "H66–Al51": 1.81, "H66–Al56": 1.81, "F65–Al52": 1.69}, "bonded_neighbours_Å": {"Al51": "H66 1.81, 9 Al at 2.76 to 3.00", "Al52": "F65 1.69, H66 2.00, 9 Al at 2.82 to 3.15", "Al56": "H66 1.81, 9 Al at 2.76 to 3.00", "F65": "Al52 1.69", "H66": "Al56 1.81, Al51 1.81, Al52 2.00"}, "loewdin_charges_e": {"Al51": 0.15, "Al52": 0.6, "Al56": 0.15, "F65": -0.54, "H66": -0.12, "mean of all atoms": 0.05}, "work_function_eV": 4.53, "dipole_e_Å": -0.24}, {"state": "the path's start", "is": "a minimum", "energy_eV": 0.0, "lengths_Å": {"H66–F65": 2.42, "H66–Al51": 1.81, "H66–Al56": 1.81, "F65–Al52": 1.69}}, {"state": "the saddle", "is": "a saddle", "energy_eV": 1.34, "lengths_Å": {"H66–F65": 1.14, "H66–Al51": 2.27, "H66–Al56": 2.27, "F65–Al52": 1.92}, "angles_deg": {"Al51–H66–F65": 133, "Al56–H66–F65": 133, "Al52–F65–H66": 82}, "imaginary_wavenumber_per_cm": 897, "bonded_neighbours_Å": {"Al51": "9 Al at 2.79 to 2.95", "Al52": "F65 1.92, 9 Al at 2.76 to 2.95", "Al56": "9 Al at 2.79 to 2.95", "F65": "H66 1.14, Al52 1.92", "H66": "F65 1.14"}, "loewdin_charges_e": {"Al51": 0.01, "Al52": 0.33, "Al56": 0.01, "F65": -0.41, "H66": 0.31, "mean of all atoms": 0.05}, "work_function_eV": 4.23, "dipole_e_Å": -0.05}, {"state": "the path's end", "is": "a minimum", "energy_eV": 1.11, "lengths_Å": {"H66–F65": 0.93, "H66–Al51": 2.95, "H66–Al56": 2.95, "F65–Al52": 3.37}, "stiff_vibrations_per_cm": [3791], "bonded_neighbours_Å": {"Al51": "9 Al at 2.82 to 2.83", "Al52": "9 Al at 2.82 to 2.83", "Al56": "9 Al at 2.82 to 2.83", "F65": "H66 0.93", "H66": "F65 0.93"}, "loewdin_charges_e": {"Al51": 0.02, "Al52": 0.05, "Al56": 0.02, "F65": -0.45, "H66": 0.48, "mean of all atoms": 0.05}, "work_function_eV": 4.62, "dipole_e_Å": -0.29, "other_bonds_since_the_reactants": "Al52–H66 parted"}, {"state": "the surface after the step", "is": "a minimum", "bonded_neighbours_Å": {"Al51": "9 Al at 2.82 to 2.83", "Al52": "9 Al at 2.82 to 2.83", "Al56": "9 Al at 2.82 to 2.83"}, "loewdin_charges_e": {"Al51": 0.05, "Al52": 0.05, "Al56": 0.05, "mean of all atoms": 0.05}, "work_function_eV": 4.14, "dipole_e_Å": 0.0}, {"state": "the leaving gas", "is": "a molecule of HF", "lengths_Å": {"H66–F65": 0.92}, "stiff_vibrations_per_cm": [4090], "bonded_neighbours_Å": {"F65": "H66 0.92", "H66": "F65 0.92"}, "bader_charges_e": {"F65": -0.72, "H66": 0.72}, "loewdin_charges_e": {"F65": -0.46, "H66": 0.53, "mean of all atoms": 0.04}, "homo_lumo_gap_eV": {"r²SCAN+rVV10": 9.74}}]}, "structures": {"about": "Positions in Å of the reacting groups and the atoms that hold them, with the vacuum along +z. The slab is periodic in its plane, so two bonded atoms may be printed a cell apart. The minima and saddles are r²SCAN+rVV10's.", "the path's start": "Al51 2.82 1.55 12.88; Al52 1.33 4.12 13.30; Al56 4.30 4.11 12.87; F65 1.24 4.17 14.98; H66 3.02 3.14 13.71", "the saddle": "Al51 2.86 1.62 12.92; Al52 1.31 4.13 13.04; Al56 4.26 4.04 12.92; F65 1.79 3.85 14.88; H66 2.68 3.34 14.40", "the path's end": "Al51 2.82 1.63 12.91; Al52 1.40 4.07 12.89; Al56 4.23 4.07 12.91; F65 2.28 3.56 16.11; H66 2.71 3.32 15.32"}, "run_times": ["search for the lowest product with the learned potential PET-MAD and D3(BJ), 2 runs (66 atoms): 109 to 301 s each on 16 vCPUs (AMD EPYC).", "first guesses at the step's saddles with the learned potential PET-MAD and D3(BJ), 2 runs (66 atoms): 168 to 190 s each on 16 vCPUs (AMD EPYC, Intel Xeon).", "relaxations with a learned potential, and not DFT, 2 runs (64 to 66 atoms): 6 to 29 s each on one shared H100.", "checks of the proposed structures with the learned potential PET-MAD and D3(BJ), 3 runs (66 atoms): 18 to 77 s each on 8 vCPUs (AMD EPYC, Intel Xeon).", "r²SCAN+rVV10 relaxation in our DFT code, with the learned potential PET-MAD choosing the steps, 9 runs (64 to 66 atoms): 32 to 265 s each on 16 vCPUs (AMD EPYC, Intel Xeon).", "r²SCAN+rVV10 single point in our DFT code, with a search for lower electronic states, 12 runs (64 to 66 atoms): 94 to 338 s each on 16 vCPUs (AMD EPYC, Intel Xeon, Intel Xeon 6975P-C).", "r²SCAN+rVV10 relaxation of a molecule in our DFT code, with the learned potential PET-MAD choosing the steps, 2 runs (2 atoms): 13 to 21 s each on 8 vCPUs (AMD EPYC, Intel Xeon).", "r²SCAN+rVV10 single point of a molecule in our DFT code, with a search for lower electronic states, 2 runs (2 atoms): 13 to 26 s each on 8 vCPUs (AMD EPYC, Intel Xeon).", "search for the step's paths with the learned potential PET-MAD and D3(BJ) (66 atoms): 564 s on 16 vCPUs (Intel Xeon).", "searches for saddles and their ends with a learned potential, and not DFT, 3 runs (66 atoms): 5 to 68 s each on one shared H100.", "turning groups about their bonds, with no energies: 2 s on 4 vCPUs (Intel Xeon).", "r²SCAN+rVV10 search for saddles and their ends in our DFT code, with the learned potential PET-MAD choosing the steps (66 atoms): 1,684 s on 16 vCPUs (AMD EPYC).", "rev-vdW-DF2 single point of a molecule in our DFT code, with a search for lower electronic states (2 atoms): 11 s on 8 vCPUs (AMD EPYC).", "RPBE single point of a molecule in our DFT code, with a search for lower electronic states (2 atoms): 6 s on 8 vCPUs (AMD EPYC).", "rev-vdW-DF2 single point in our DFT code, with a search for lower electronic states (66 atoms): 79 s on 16 vCPUs (AMD EPYC).", "RPBE single point in our DFT code, with a search for lower electronic states (66 atoms): 66 s on 16 vCPUs (AMD EPYC).", "rev-vdW-DF2 single points on 3 structures in our DFT code, with a search for lower electronic states (66 atoms): 481 s on 16 vCPUs (Intel Xeon).", "RPBE single points on 3 structures in our DFT code, with a search for lower electronic states (66 atoms): 399 s on 16 vCPUs (Intel Xeon).", "r²SCAN+rVV10 force constants by finite differences in our DFT code, 4 runs (64 to 66 atoms): 276 to 799 s each on 16 vCPUs (AMD EPYC, Intel Xeon).", "r²SCAN+rVV10 force constants by finite differences in our DFT code (2 atoms): 41 s on 8 vCPUs (Intel Xeon)."]}